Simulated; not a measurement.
{"formula": "Ti2Pt2SnGe", "space_group": "Pm", "property": "orbital make-up of the electronic states", "method": {"name": "r²SCAN, with Löwdin's projections of the states", "program": "our DFT code", "known_error": "In our tests on 61 crystals, our DFT code and VASP agreed within 0.05 eV on a centre and 1 point on a share nine times in ten, but another choice of orbitals often changes a share by 10 to 60% of itself, and typically moves a centre by 0.1 eV, or by 0.3 for an early metal's d and 0.7 for a metal's p."}, "notes": ["Our DFT code projects the states on free atoms' orbitals, made orthogonal by Löwdin's method, and our own script averages over energy, so counts and shares are approximate.", "A shell's centre is the mean energy of the middle 80% of its filled states, over all its element's atoms, and its marks are the means around their 10% and 90% points. Its count includes its share of the bonds, so a formally empty shell has one too.", "Energies are from the valence-band top, and states are counted down to −12 eV, or −17 for Ti 3d, Sn 5s, Sn 5p, Ge 4s and Ge 4p. A shell may have gaps between its marks, so its centre is a mean and needn't be a level. Weight in a distant band can pull a mark far out, and the centre too.", "The shares of the highest filled and the lowest empty state are means over any states that are degenerate with them. Those within 0.3 eV can differ, since a flatter band nearby can outweigh that state.", "The rest of the states lies in shells that aren't named, such as most elements' outer s, or in no orbital, as between the atoms. Most metals' empty p shells aren't projected on, so their neighbours' counts and shares take in part of that weight.", "These states are calculated without spin–orbit coupling, which would split Pt 5d and Sn 5p.", "The remaining notes are on the crystal's structure and ground state.", "In an intermetallic compound, boride, carbide or silicide of a transition metal, the gap in r²SCAN can be too wide as well as too narrow.", "With spin–orbit coupling a gap in r²SCAN is usually too narrow, so it needn't be nearer the real one than the gap without."], "caution": "The crystal's structure or ground state is in some doubt; see the notes after the results.", "values": {"filled_shells": {"Ti 3d": {"electrons_per_atom": 2.8, "centre_eV": -1.81, "lower_mark_eV": -5.1, "upper_mark_eV": -0.3}, "Pt 5d": {"electrons_per_atom": 8.9, "centre_eV": -4.12, "lower_mark_eV": -5.3, "upper_mark_eV": -2.7}, "Sn 5s": {"electrons_per_atom": 1.4, "centre_eV": -7.77, "lower_mark_eV": -9.3, "upper_mark_eV": -2.6}, "Sn 5p": {"electrons_per_atom": 3.1, "centre_eV": -2.94, "lower_mark_eV": -5.6, "upper_mark_eV": -0.6}, "Ge 4s": {"electrons_per_atom": 1.5, "centre_eV": -8.74, "lower_mark_eV": -10.1, "upper_mark_eV": -3.1}, "Ge 4p": {"electrons_per_atom": 3.2, "centre_eV": -3.03, "lower_mark_eV": -5.6, "upper_mark_eV": -0.7}}, "shares_within_0.3_eV_of_the_valence_band_top_percent": {"Ti 3d": 78, "Sn 5p": 8, "Ge 4p": 5, "Pt 5d": 3, "the rest": 6}, "shares_within_0.3_eV_of_the_conduction_band_bottom_percent": {"Ti 3d": 78, "Pt 5d": 10, "Sn 5p": 5, "Ge 4p": 4, "the rest": 2}, "shares_of_the_highest_filled_state_percent": {"Ti 3d": 88, "Sn 5p": 4, "Pt 5d": 1, "Ge 4p": 1, "the rest": 7}, "shares_of_the_lowest_empty_state_percent": {"Ti 3d": 98, "the rest": 2}}, "structure": {"cell": {"a": 10.514, "b": 4.29, "c": 10.526, "beta": 109.48}, "sites": [["Ti", "1a", 0, 0, 0], ["Ti", "1a", 0.2435, 0, 0.7521], ["Ti", "1a", 0.4926, 0, 0.4881], ["Ti", "1a", 0.7494, 0, 0.2471], ["Ti", "1b", 0.1206, 0.5, 0.3655], ["Ti", "1b", 0.3693, 0.5, 0.1218], ["Ti", "1b", 0.6267, 0.5, 0.8766], ["Ti", "1b", 0.8681, 0.5, 0.6213], ["Pt", "1a", 0.2421, 0, 0.9986], ["Pt", "1a", 0.4968, 0, 0.7473], ["Pt", "1a", 0.738, 0, 0.4892], ["Pt", "1a", 0.9986, 0, 0.2421], ["Pt", "1b", 0.1192, 0.5, 0.6302], ["Pt", "1b", 0.3688, 0.5, 0.3628], ["Pt", "1b", 0.6299, 0.5, 0.129], ["Pt", "1b", 0.8788, 0.5, 0.8791], ["Sn", "1a", 0.4973, 0, 0.9994], ["Sn", "1a", 0.7478, 0, 0.7465], ["Sn", "1a", 0.9956, 0, 0.496], ["Sn", "1b", 0.3692, 0.5, 0.6192], ["Ge", "1a", 0.2459, 0, 0.2451], ["Ge", "1b", 0.1215, 0.5, 0.8749], ["Ge", "1b", 0.6198, 0.5, 0.3696], ["Ge", "1b", 0.8741, 0.5, 0.1229]], "relaxed_in": "r²SCAN", "starting_structure": "a calculated one from the Open Quantum Materials Database"}, "ground_state": {"method": "r²SCAN", "program": "our DFT code", "energy_above_hull_meV_per_atom": 16, "magnetic_order": "none"}, "notes_on_the_results": {"notes": ["The remaining notes are on the crystal's structure and ground state.", "The ground state's band edges weren't searched for again with spin–orbit coupling, so its gap with that may be too wide."]}, "run_times": {"this_property": ["Our DFT code, r²SCAN single point with density of states (24 atoms, 54 k-points, 468-point k-mesh for the density of states): 3.6 min on 16 vCPUs (AMD EPYC)."]}}